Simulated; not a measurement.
{"formula": "MgCrTeO6", "space_group": "P-31c", "property": "magnetocrystalline anisotropy and orbital moments", "method": {"name": "r²SCAN with spin–orbit coupling, by second variation with a local stand-in for r²SCAN's exchange–correlation kernel in the spins' response", "program": "dft", "known_error": "On 20 ferromagnetic metals in our tests, given their measured structures and orders, it had the measured easy direction for 15 and the anisotropy constant within a factor of two for 10, but another order can reverse its sign."}, "notes": ["The finest k-mesh has 2,560 points, with 108 empty bands and a smearing of 0.1 eV.", "The remaining notes are on the crystal's structure and ground state.", "Without a U, r²SCAN can turn an insulating oxide or halide with moments into a metal.", "r²SCAN can give a metal moments that are too large, or that the real one lacks, and can choose the wrong order."], "caution": "The crystal's structure or ground state is in some doubt; see the notes after the results.", "structure": {"cell": {"a": 4.997, "c": 8.478}, "sites": [["Mg", "2c", "1/3", "2/3", 0.25], ["Cr", "2b", 0, 0, 0], ["Te", "2d", "2/3", "1/3", 0.25], ["O", "12i", 0.0172, 0.3364, 0.6255]], "relaxed_in": "r²SCAN", "starting_structure": "a calculated one from the Alexandria database"}, "values": {"anisotropy_constant_MJ_per_m3": null}, "ground_state": {"method": "r²SCAN", "program": "dft", "energy_above_hull_meV_per_atom": 162, "magnetic_order": "ferromagnetic"}, "notes_on_the_results": {"notes": ["None of the figures below is given as a value, since it is an oxide or a halide that comes out as a metal, which is often false and then spoils the anisotropy.", "Spin–orbit coupling is added to the collinear state by second variation. In r²SCAN the spin moments within atomic spheres are Cr 1.99, O −0.07 μB. The net spin moment gives μ₀M = 0.25 T.", "The spins come out lying in the plane at right angles to c. Along c they cost 0.078 meV per magnetic atom more, so K = −0.136 MJ/m³, to within about 0.010 from the k-points and their smearing.", "Orbital moments within atomic spheres, in second variation, with the spins along c and then along [1 −1 0], and positive where parallel to the atom's spin: Cr −0.034 and −0.038 μB.", "The remaining notes are on the crystal's structure and ground state.", "The Cr ions lie on a symmetry axis and, by a rough count from the net moment, may have their d level partly filled. Uniform strains that split it led to no clearly lower state, but no run started from a Jahn–Teller distortion that alternates from ion to ion. So r²SCAN could have missed a gap that needs such a distortion, or an order of the orbitals or charges."]}, "run_times": {"this_property": ["r²SCAN single point with force-theorem magnetic anisotropy, 2 runs (18 atoms, 320 k-points, spin-polarised): 30 s and 93 s (2,560-point k-mesh for the non-self-consistent bands) on 16 vCPUs (AMD EPYC).", "pymatgen, Ewald sums of magnetic dipoles: 1 s on 4 vCPUs (AMD EPYC).", "Together these used 33 vCPU-minutes."]}}